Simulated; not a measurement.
{"formula": "Ca2PtO4", "space_group": "Imma", "property": "relaxed structure and formation energy", "method": {"name": "r²SCAN", "program": "our DFT code", "known_error": "On oxides and halides in our tests, it missed measured formation enthalpies by 0.07 eV per atom and volumes by 1% on average. Its competing phases and elements may have used any of our builds. Put on one zero, their energies agreed within 0.13 meV per atom in nine of ten, but about one magnetic run in fifty ended in another state."}, "notes": ["A learned potential took the relaxation's first steps, and DFT finished it. No distortion of lower symmetry was looked for, except any that an order of spins or orbitals brings, so the crystal may be unstable against one.", "The values with spin–orbit coupling rest on a further run, with no atom moved. All the others leave it out. In our tests on six compounds, our DFT code and VASP differed by 0.01 eV per atom on average in the coupling's effect on the formation energy.", "The hull is built from a list of measured and predicted phases of these elements, in the same method. Most of those were relaxed by a learned potential and then loosely by DFT, which in a few left the potential's cell as it was.", "In our tests the cohesive energies of 22 transition metals missed by 0.4 eV per atom on average, and a compound carries its elements' errors in proportion.", "A label such as Ca1 counts that element's sites, in the structure's order.", "The formation energy is relative to fcc Ca, fcc Pt and O₂ molecules.", "In our tests on compounds of Rh, Ir, Pd, Pt or Au with oxygen or a halogen, the gap in r²SCAN was typically 30 to 50% narrower than HSE06's, which may itself be too wide."], "values": {"formation_energy_eV_per_atom": -2.119, "energy_above_hull_meV_per_atom": 94, "cohesive_energy_eV_per_atom": 5.15, "band_gap_eV": 1.39, "gap_is_direct": false, "least_direct_gap_eV": 1.64, "density_g_per_cm3": 5.72, "volume_Å3_per_atom": 14.07, "magnetic_order": "none", "formation_energy_with_spin_orbit_eV_per_atom": -2.134, "band_gap_with_spin_orbit_eV": 1.43, "least_direct_gap_with_spin_orbit_eV": 1.64, "dimensions_of_bonding": 3, "is_polar": false, "nearest_neighbours_Å": {"Pt–O": 2.04, "Ca–O": 2.13}, "neighbours": {"Ca1": "6 O (4 at 2.27 and 2 at 2.39 Å) [CaO₆ octahedron, angles 76 to 104°]", "Ca2": "4 O (2 at 2.13 and 2 at 2.36 Å) [CaO₄ tetrahedron, uneven bonds, angles 102 to 114°]", "Pt": "6 O (2 at 2.04 and 4 at 2.07 Å) [PtO₆ octahedron, angles 79 to 101°]", "O1": "2 Pt at 2.07 Å (101° apart) and 2 Ca at 2.36 and 2.39 Å", "O2": "1 Pt at 2.04 Å and 3 Ca (1 at 2.13 and 2 at 2.27 Å)"}, "shortest_distances_of_other_pairs_Å": {"Pt–Pt": 3.2, "Ca–Pt": 3.28, "Ca–Ca": 3.29}, "lowest_mixture_of_other_formulas": [{"formula": "CaPtO3", "space_group": "Cmcm", "share_of_atoms": 0.571, "formation_energy_eV_per_atom": -1.793, "structure_is_from": "the Materials Project"}, {"formula": "Ca6PtO8", "space_group": "Fm-3m", "share_of_atoms": 0.429, "formation_energy_eV_per_atom": -2.756, "structure_is_by_analogy": true}], "energy_above_that_mixture_meV_per_atom": 88}, "structure": {"cell": {"a": 6.401, "b": 6.583, "c": 9.351}, "sites": [["Ca", "4a", 0, 0, 0], ["Ca", "4e", 0, 0.25, 0.6105], ["Pt", "4c", 0.25, 0.25, 0.25], ["O", "8h", 0, 0.0512, 0.2529], ["O", "8i", 0.24, 0.25, 0.0324]], "relaxed_in": "r²SCAN", "before_relaxation": {"source": "a guess, made by putting other elements into another crystal's structure, and relaxing or resizing it with learned potentials", "space_group": "Imma", "cell": {"a": 6.416, "b": 6.58, "c": 9.337}, "sites": [["Ca", "4a", 0, 0, 0], ["Ca", "4e", 0, 0.25, 0.6087], ["Pt", "4c", 0.25, 0.25, 0.25], ["O", "8h", 0, 0.0523, 0.2536], ["O", "8i", 0.2379, 0.25, 0.0322]]}}, "notes_on_the_results": {"notes": ["Through its 6 O, Ca1 shares edges with 2 Ca and 4 Pt, and corners with 6 Ca (Ca–O–Ca 115 to 116°). Through its 4 O, Ca2 shares corners with 6 Ca (Ca–O–Ca 115 to 116°) and 6 Pt. Through its 6 O, Pt shares edges with 4 Ca and 2 Pt, and corners with 6 Ca.", "The crystal lies 94 meV per atom above another structure of this formula, one from OQMD in space group Pbam. That structure has a formation energy of −2.213 eV per atom and 12.5 Å³ per atom, and is listed with 14 atoms in its primitive cell. On its own mesh of k-points, that structure's gap is 1.5 eV in r²SCAN.", "The relaxed crystal is itself among the listed phases, one built by analogy with a form of Mg₂PtO₄.", "No moments survive from a start with parallel spins.", "The band gap is indirect, from the zone-boundary point k = (0, 0, 1) to a point near k = (0.4, 0.53, 0). The least direct gap lies at the zone-boundary point k = (0, 0, 1). Here k is in the reciprocal axes of the conventional cell."]}, "run_times": {"relaxation_and_ground_state": ["The learned potential PET-MAD, first guess at the structure, which DFT may not use (14 atoms): 14 s on 4 vCPUs (Intel Xeon).", "Our DFT code, r²SCAN single point, 3 runs (14 atoms): from 7 s (3×3×3 k-mesh) to 11 s (48 k-points, spin-polarised) on 4 vCPUs, summing to 27 s.", "Our DFT code, r²SCAN relaxation (14 atoms, 48 k-points, 6 steps): 12 s on 4 vCPUs (AMD EPYC).", "Our DFT code, r²SCAN single point with band energies, 2 runs (14 atoms, 48 k-points): 9 s (bands at 14 k-points) and 13 s (bands at 77 k-points) on 4 vCPUs.", "Our DFT code, r²SCAN+SOC single point with band energies (14 atoms, 3×3×3 k-mesh, bands at 12 k-points): 7 s on 16 vCPUs (AMD EPYC).", "Together these used 6.9 vCPU-minutes."]}}